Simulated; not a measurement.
{"formula": "YSc2InO", "space_group": "P4/mmm", "property": "surface energy and work function", "of": {"face": "(1 0 1)", "termination": "half a plane of YSc, with ScInO at 1.62 Å beneath it as cut"}, "method": {"name": "r²SCAN on a slab", "program": "dft", "known_error": "In our r²SCAN tests, work functions were 0.2 eV too low on average and up to 0.7 (37 faces of 16 crystals), and five elements' mean surface energies within 21% of measurement; compounds' are untested."}, "notes": ["The surface stress is rough: in our test on one face of a metal, it went from 0.8 to 1.9 N/m with the mesh and the thickness.", "The cut leaves half of one plane on each side, and a face that ends in a whole plane can have very different values.", "The cut breaks 13.7 Sc–In (3.25 Å), 13.7 Y–Sc (3.25 Å), 6.9 Sc–Sc (3.17 Å), 6.9 Y–In (3.17 Å), 3.4 Sc–O (2.24 Å) and 3.4 Y–O (2.36 Å) bonds per nm², for the two new faces together.", "The slab is bare and stoichiometric. A learned potential (PET-OMat) chose its cut and starting positions, from which r²SCAN relaxed it. A reconstruction may have been missed, and no other thickness was tried."], "structure": {"cell": {"a": 4.484, "c": 4.714}, "sites": [["Y", "1a", 0, 0, 0], ["Sc", "2e", 0, 0.5, 0.5], ["In", "1c", 0.5, 0.5, 0], ["O", "1b", 0, 0, 0.5]], "relaxed_in": "r²SCAN", "starting_structure": "a calculated one from the Alexandria database", "slab": {"atoms": 50, "thickness_A": 16.2, "surface_cell": {"a": 6.51, "b": 8.97, "gamma": 90.0}}}, "values": {"surface_energy_J_per_m2": 1.32, "work_function_eV": 3.09, "tensile_surface_stress_averaged_over_directions_N_per_m": 1.0, "outer_atoms_move_out_from_slab_middle_A": {"Y": 0.08, "Sc": -0.17}}, "ground_state": {"method": "r²SCAN", "program": "dft", "energy_above_hull_meV_per_atom": 35, "magnetic_order": "none"}, "notes_on_the_results": {"notes": ["Another cut of this face gives 1.39 J/m², as the mean of its two sides.", "Another cut of this face gives 1.21 J/m²."]}, "run_times": {"this_property": ["The learned potential PET-OMat, first guess at the structure, which DFT may not use (5 atoms): 11 s on 4 vCPUs (AMD EPYC).", "The learned potential PET-OMat, screening and relaxations of candidate slabs, 3 runs (at most 112 atoms): from 36 s (1 face) to 3.2 min (12 faces) on 16 vCPUs (AMD EPYC), summing to 4.5 min.", "r²SCAN relaxation in a fixed cell, 5 runs (cell with vacuum): from 34 s (15 atoms, 81 k-points, 4 steps) to 3.8 min (50 atoms, 30 k-points, 6 steps) on 16 vCPUs (Intel Xeon), summing to 8.8 min.", "r²SCAN single point, 4 runs: from 21 s (5 atoms, 2,366 k-points) to 78 s (15 atoms, 169 k-points, cell with vacuum) on 4 vCPUs (Intel Xeon), summing to 2.7 min.", "r²SCAN single point, 5 runs: from 38 s (15 atoms, 156 k-points, cell with vacuum) to 5.2 min (50 atoms, 63 k-points, cell with vacuum) on 16 vCPUs (Intel Xeon), summing to 10 min.", "Together these used 6.5 vCPU-hours.", "These runs were for 5 cuts of its faces together."]}}